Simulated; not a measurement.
{"formula": "Hf4RhCu", "space_group": "P4/mmm", "property": "relaxed structure and formation energy", "method": {"name": "r²SCAN", "program": "dft", "known_error": "On alloys and other crystals with few anions or none in our tests, it missed measured formation enthalpies by 0.05 eV per atom and volumes by 1.5% on average. Its competing phases and elements may have used any of our builds. Put on one zero, their energies agreed within 0.13 meV per atom in nine of ten, but about one magnetic run in fifty ended in another state."}, "notes": ["A learned potential took the relaxation's first steps, and DFT finished it. No distortion of lower symmetry was looked for, except any that an order of spins or orbitals brings, so the crystal may be unstable against one.", "The values with spin–orbit coupling rest on a further run, with no atom moved. All the others leave it out.", "The hull is built from a list of measured and predicted phases of these elements, in the same method. Most of those were relaxed by a learned potential and then loosely by DFT, which in a few left the potential's cell as it was.", "In our tests the cohesive energies of 22 transition metals missed by 0.4 eV per atom on average, and a compound carries its elements' errors in proportion.", "The states at the Fermi level are averaged over about 0.1 eV.", "A label such as Hf1 counts that element's sites, in the structure's order.", "The formation energy is relative to hcp Hf, fcc Rh and fcc Cu."], "values": {"formation_energy_eV_per_atom": -0.393, "energy_above_hull_meV_per_atom": 4, "cohesive_energy_eV_per_atom": 6.19, "band_gap_eV": 0.0, "states_at_fermi_level_per_eV_per_atom": 0.55, "unenhanced_sommerfeld_coefficient_mJ_per_K2_per_mol_of_atoms": 1.3, "density_g_per_cm3": 13.07, "volume_Å3_per_atom": 18.65, "magnetic_order": "none", "formation_energy_with_spin_orbit_eV_per_atom": -0.398, "band_gap_with_spin_orbit_eV": 0.0, "states_at_fermi_level_with_spin_orbit_per_eV_per_atom": 0.56, "dimensions_of_bonding": 3, "is_polar": false, "nearest_neighbours_Å": {"Hf–Rh": 2.81, "Hf–Cu": 2.84}, "neighbours": {"Hf1": "4 Cu at 2.84 Å and 9 Hf (4 at 3.06, 4 at 3.21 and 1 at 3.42 Å)", "Hf2": "4 Rh at 2.81 Å and 9 Hf (4 at 3.06, 4 at 3.21 and 1 at 3.32 Å)", "Rh": "8 Hf at 2.81 Å and 4 Rh at 3.21 Å [distorted cuboctahedron]", "Cu": "8 Hf at 2.84 Å and 4 Cu at 3.21 Å [distorted cuboctahedron]"}, "lowest_mixture_of_other_formulas": [{"formula": "Hf2Cu", "space_group": "I4/mmm", "share_of_atoms": 0.5, "formation_energy_eV_per_atom": -0.153, "structure_is_from": "the Materials Project"}, {"formula": "Hf2Rh", "space_group": "I4/mmm", "share_of_atoms": 0.5, "formation_energy_eV_per_atom": -0.641, "structure_is_by_analogy": true}], "energy_above_that_mixture_meV_per_atom": 4}, "structure": {"cell": {"a": 3.213, "c": 10.837}, "sites": [["Hf", "2g", 0, 0, 0.3421], ["Hf", "2h", 0.5, 0.5, 0.1531], ["Rh", "1a", 0, 0, 0], ["Cu", "1d", 0.5, 0.5, 0.5]], "relaxed_in": "r²SCAN", "before_relaxation": {"source": "a calculated one from the Alexandria database", "space_group": "P4/mmm", "cell": {"a": 3.23, "c": 10.89}, "sites": [["Hf", "2g", 0, 0, 0.3413], ["Hf", "2h", 0.5, 0.5, 0.1532], ["Rh", "1a", 0, 0, 0], ["Cu", "1d", 0.5, 0.5, 0.5]]}}, "notes_on_the_results": {"notes": ["Another structure of this formula, one from OQMD in space group Cmmm, lies 1 meV per atom below the crystal, which counts as a tie, and has nearly the same volume.", "No lower state came from starting with parallel or opposed spins."]}, "run_times": {"relaxation_and_ground_state": ["The learned potential PET-MAD, first guess at the structure, which DFT may not use (6 atoms): 12 s on 4 vCPUs (AMD EPYC).", "r²SCAN single point, 10 runs: from 8 s (6 atoms, 288 k-points, light settings) to 45 s (12 atoms, 144 k-points, spin-polarised, light settings) on 4 vCPUs (AMD EPYC), summing to 3.8 min.", "r²SCAN relaxation (6 atoms, 324 k-points, 6 steps): 21 s on 4 vCPUs (AMD EPYC).", "r²SCAN single point with band energies (6 atoms, 392 k-points, bands at 196 k-points): 20 s on 4 vCPUs (AMD EPYC).", "r²SCAN single point with density of states (6 atoms, 243 k-points, 1,944-point k-mesh for the density of states): 11 s on 4 vCPUs (AMD EPYC).", "r²SCAN+SOC single point with density of states (6 atoms, 243 k-points, 1,944-point k-mesh for the density of states): 20 s on 16 vCPUs (AMD EPYC).", "Together these used 25 vCPU-minutes."]}}